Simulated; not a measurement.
{"formula": "Rb3NpF7", "space_group": "Cm", "property": "refractive index and optical absorption", "method": {"name": "r²SCAN by independent particles, moved to HSE06's gap, without excitons, local fields, phonons or spin–orbit coupling", "program": "dft", "known_error": "We have no test on magnets, and in our tests on 54 other crystals with direct gaps over 1.2 eV, it missed the refractive index measured below the gap by 3% on average."}, "notes": ["Spin–orbit coupling, which is left out, splits a partly filled f shell, and may change the gap and this spectrum markedly.", "The onsets share the error of HSE06's gap. We have no test on such magnets, and in our tests on four magnetic dioxides of actinides HSE06 missed the measured gap by 0.3 eV on average.", "The remaining notes are on the crystal's structure and ground state.", "A partly filled 5f shell has several states in r²SCAN, and a calculation can end in one that is up to 0.1 eV per atom above the lowest, with another gap and another ranking of the magnetic orders.", "The ground state's moments on neptunium are the spins alone, without the orbital moments that spin–orbit coupling brings. The real moments on neptunium, and their order, may be quite different, or they may vanish.", "r²SCAN puts the filled 5f levels of neptunium too high and the empty ones too low, so the real gap may be much wider than r²SCAN's, as it was by 1.5 to 2 eV in our tests of three dioxides.", "With spin–orbit coupling a gap in r²SCAN is usually too narrow, so it needn't be nearer the real one than the gap without.", "r²SCAN can choose the wrong magnetic order, or give one to a crystal that really has none."], "caution": "Some of these results are doubtful; see the notes after them.", "values": {"refractive_index_at_long_wavelengths": 1.43, "electronic_permittivity": 2.04, "refractive_index_at_589_nm": 1.44, "birefringence_at_long_wavelengths": 0.006, "birefringence_at_589_nm": 0.006, "abbe_number": 84, "onset_of_direct_absorption_at_1_per_μm_eV": 7.12, "onset_above_band_gap_eV": 2.86, "onset_of_direct_absorption_at_10_per_μm_eV": 7.43, "direct_absorption_at_589_nm_per_μm": 0, "efficiency_of_an_ideal_solar_cell_0.5_μm_thick_by_direct_absorption_percent": 0.0}, "structure": {"cell": {"a": 9.061, "b": 8.584, "c": 7.347, "beta": 124.54}, "sites": [["Rb", "2a", 0, 0, 0], ["Rb", "4b", 0.0026, 0.2639, 0.5179], ["Np", "2a", 0.459, 0, 0.9854], ["F", "2a", 0.1505, 0, 0.7643], ["F", "2a", 0.3637, 0, 0.2075], ["F", "2a", 0.6374, 0, 0.8686], ["F", "4b", 0.1318, 0.3196, 0.2297], ["F", "4b", 0.3687, 0.2138, 0.7758]], "relaxed_in": "r²SCAN", "starting_structure": "a calculated one from the Alexandria database"}, "ground_state": {"method": "r²SCAN", "program": "dft", "energy_above_hull_meV_per_atom": 0, "magnetic_order": "antiferromagnetic", "kind_of_order_is_decided_in_this_method": false}, "notes_on_the_results": {"notes": ["Every transition is moved up by 2.31 eV, which makes the least direct gap 4.26 eV, as in HSE06. That is also its band gap.", "The transition across r²SCAN's least direct gap is forbidden or nearly so: its Kane energy 2|p|²/m is under 0.01 eV. No transition at that point up to 3.0 eV higher has a mean Kane energy of 1 eV.", "Direct absorption that is under 1 per μm, but can still matter in a thick piece, begins at the least direct gap of 4.26 eV.", "Some polarisation reaches 1 per μm at 4.27 eV, and each has done so by 4.75 eV. But they don't all reach it at once until 7.55 eV.", "Up to 11 eV, the mean ε₂, smoothed by 0.1 eV, has peaks of 1.0 at 8.9 eV, 0.97 at 9.3 eV, 0.89 at 9.8 eV and 0.77 at 10.6 eV.", "The shift exceeds the gap that it corrects, so the strength of the absorption near the edge is uncertain. Where that absorption is strong, the index is uncertain too, even at long wavelengths. In a magnet one shift for all transitions is crude, and those within an ion's own shell, which colour many such crystals, are missing. With Np, spin–orbit coupling could lower the edge by anything from almost nothing to about 1.2 eV, and no value from this spectrum is corrected for that. If p, d or f levels of Np form a band edge, spin–orbit coupling mixes them, which can brighten a weak or forbidden transition, though not one that parity forbids, and can shrink the spread between polarisations. r²SCAN misplaces the f levels of Np, so the transitions from or to them are unreliable.", "The remaining notes are on the crystal's structure and ground state.", "The magnetic order is undecided, since the orders that were compared may have ended in different structures or states.", "Against the structure on which the magnetic orders were first compared, the lowest one's relaxation strains the crystal by up to 1.4% and shifts atoms by up to 0.12 Å."]}, "run_times": {"this_property": ["HSE06 single point with band energies, 2 runs (22 atoms, 18 k-points, bands at 6 k-points, spin-polarised): 12 to 14 min each on 16 vCPUs (AMD EPYC).", "PBEsol+U single point, 2 runs (22 atoms, 8 k-points, spin-polarised): 18 s to 1.9 min each on 4 vCPUs (AMD EPYC).", "PBEsol+U search for the lowest filling of the orbitals (22 atoms, 8 k-points, spin-polarised, light settings): 6.4 min on 4 vCPUs (AMD EPYC).", "r²SCAN single point with independent-particle optics, 2 runs (22 atoms, 90 k-points, spin-polarised): 7.5 min (1 k-point for the optics, 60 empty bands) and 31 min (113 empty bands, k·p interpolation between the k-points) on 16 vCPUs.", "Together these used 18 vCPU-hours."]}}